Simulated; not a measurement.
{"formula": "C4H3N3O", "space_group": "Pna2_1", "property": "refractive index and optical absorption", "method": {"name": "r²SCAN+rVV10 by independent particles, moved to HSE06's gap, without excitons, local fields, phonons or spin–orbit coupling", "program": "dft", "known_error": "In our tests on three crystals of molecules or rare-gas atoms the refractive index was 6 to 9% too high, partly because their relaxed cells are denser than the measured ones."}, "notes": ["Local fields, which are strong in a molecule or a molecular ion, would lower the index most along its bonds, and can halve the birefringence, though they hardly changed a carbonate's.", "The onsets rest on HSE06's gap, which is too narrow in such crystals, and leave out excitons, which lower a real edge and so take back much of that error, or reverse it. In our two tests, that gap lay 0.3 and 0.4 eV above the measured edge of absorption.", "Coordinates of k are in the reciprocal axes of the conventional cell.", "The remaining notes are on the crystal's structure and ground state.", "In a crystal of molecules, the gap in r²SCAN+rVV10 was typically 35 to 45% narrower than by G₀W₀ in our tests."], "values": {"refractive_index_at_long_wavelengths": 1.81, "electronic_permittivity": 3.28, "refractive_index_at_589_nm": 1.86, "refractive_index_at_589_nm_by_polarisation": {"along a": 2.16, "along b": 1.78, "along c": 1.6}, "birefringence_at_long_wavelengths": 0.489, "birefringence_at_589_nm": 0.561, "abbe_number": 20, "onset_of_direct_absorption_at_1_per_μm_eV": 4.43, "onset_above_band_gap_eV": 0.01, "onset_of_direct_absorption_at_10_per_μm_eV": 4.43, "direct_absorption_at_589_nm_per_μm": 0, "efficiency_of_an_ideal_solar_cell_0.5_μm_thick_by_direct_absorption_percent": 0.0}, "structure": {"cell": {"a": 12.636, "b": 9.628, "c": 3.55}, "sites": [["C", "4a", 0.1026, 0.2241, 0], ["C", "4a", 0.1451, 0.4295, 0.2608], ["C", "4a", 0.1645, 0.8676, 0.8865], ["C", "4a", 0.2343, 0.3422, 0.2516], ["H", "4a", 0.0107, 0.6157, 0.5383], ["H", "4a", 0.0564, 0.1436, 0.8659], ["H", "4a", 0.2427, 0.6386, 0.5209], ["O", "4a", 0.1328, 0.5513, 0.3853], ["N", "4a", 0.0651, 0.3494, 0.0982], ["N", "4a", 0.0805, 0.8911, 0.0033], ["N", "4a", 0.2034, 0.2165, 0.0918]], "relaxed_in": "r²SCAN+rVV10", "starting_structure": "a measured one from the Crystallography Open Database"}, "ground_state": {"method": "r²SCAN+rVV10", "program": "dft", "energy_above_hull_meV_per_atom": 226, "magnetic_order": "none"}, "notes_on_the_results": {"notes": ["Every transition is moved up by 0.86 eV, which makes the least direct gap 4.43 eV, as in HSE06. That is also its band gap, to within 0.02 eV.", "The transition across r²SCAN+rVV10's least direct gap, at the zone-boundary point k = (0, 0.5, 0.5), is allowed: its Kane energy 2|p|²/m is 1.26 eV, as a mean over polarisations (3.7 along a, 0.04 along b and 0.04 along c). Several states lie at each end, and the Kane energy is summed over those at one end.", "Some polarisation reaches 1 per μm at 4.43 eV, and at 4.56 eV all of them do, a spread of 0.14 eV. By axis, it is first reached at 4.43 eV along a, 4.56 eV along b and 4.43 eV along c.", "Up to 11 eV, the mean ε₂, smoothed by 0.1 eV, has 5 peaks, of which the lowest in energy and the most prominent are 5.8 at 4.7 eV, 2.1 at 5.7 eV, 2.8 at 7.0 eV and 4.5 at 8.9 eV."]}, "run_times": {"this_property": ["HSE06 single point with band energies (44 atoms, 12 k-points, bands at 6 k-points): 47 s on 16 vCPUs (AMD EPYC).", "r²SCAN+rVV10 single point with independent-particle optics (44 atoms, 48 k-points, 186 bands, k·p interpolation between the k-points): 39 s on 16 vCPUs (AMD EPYC).", "r²SCAN+rVV10 single point with independent-particle optics (44 atoms, 48 k-points, 1 k-point for the optics, 67 empty bands): 26 s on 16 vCPUs (AMD EPYC).", "Together these used 30 vCPU-minutes."]}}